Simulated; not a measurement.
{"formula": "MnPtO4", "space_group": "I4_1md", "property": "phonon spectrum", "method": {"name": "harmonic phonons by finite displacements in r²SCAN+U", "program": "Our DFT code for the forces and phonopy 4.13 for the interpolation, with our own scripts for the force constants and sums", "known_error": "In our tests of r²SCAN, 11 of 136 crystals with a measured structure had an imaginary mode, and in 7 crystals whose lowest mode was at 20i to 73i cm⁻¹, VASP's lay within 9 cm⁻¹ of it."}, "notes": ["The force constants are from frozen waves at 6 distinct wavevectors, on a superlattice that is at least 10 Å across.", "Its magnetic state has less symmetry than its space group, as has any distortion that comes with it, which can split modes, and where it makes two kinds of one named point, the softer is listed.", "The zone's boundary is listed only where a wave doubles the cell.", "The dispersion's lines are in the reciprocal axes of the conventional cell, and run from Γ up to the wave that doubles the primitive cell. A point with * is interpolated, which is least sure for the lowest branches, and can make a real mode imaginary. The moments make some equivalent directions unlike. Each line is only one of those, and its indices don't say which. Without the LO–TO splitting, its longitudinal modes may be too low at ζ = 0, and any interpolated point is less sure.", "A negative frequency is an imaginary one.", "Wavevectors q are in the reciprocal axes of the conventional cell.", "The values leave out spin–orbit coupling.", "The remaining notes are on the crystal's structure and ground state.", "In our tests on oxides, the gap in r²SCAN with a U missed measured ones by 0.5 eV on average, and was about as often too wide as too narrow.", "r²SCAN+U can choose the wrong magnetic order, or give one to a crystal that really has none."], "caution": "Some of these results are doubtful; see the notes after them.", "values": {"has_imaginary_modes": true, "most_imaginary_frequency_cm-1": -104, "most_imaginary_at": "Γ", "highest_frequency_cm-1": 812, "optical_frequencies_at_gamma_cm-1": [-104, 153, 157, 190, 198, 216, 220, 222, 232, 234, 268, 285, 325, 338, 339, 359, 372, 550, 552, 577, 578, 594, 620, 627, 630, 646, 664, 696, 712, 713, 715, 804, 807], "frequencies_at_zone_boundary_cm-1": {"q = (1/2, 0, 1/2)": [102, 121, 133, 138, 163, 172, 175, 196, 202, 209, 225, 243, 247, 267, 271, 301, 320, 340, 346, 354, 531, 567, 584, 589, 605, 610, 642, 648, 657, 670, 701, 704, 705, 756, 762, 804], "q = (0, 0, 1)": [109, 109, 138, 139, 139, 147, 185, 194, 201, 204, 235, 235, 256, 266, 272, 279, 344, 352, 364, 365, 544, 545, 571, 571, 616, 619, 629, 631, 656, 656, 707, 709, 713, 715, 806, 808], "q = (1/2, 1/2, 0)": [122, 129, 132, 133, 177, 178, 179, 183, 192, 194, 228, 232, 254, 258, 279, 288, 320, 327, 381, 383, 572, 575, 596, 597, 603, 605, 643, 644, 657, 658, 667, 669, 760, 760, 779, 782]}, "dispersion_cm-1": {"(ζ, 0, 0)": {"ζ = 0": [-104, 0, 0, 0, 153, 157, 190, 198, 216, 220, 222, 232, 234, 268, 285, 325, 338, 339, 359, 372, 550, 552, 577, 578, 594, 620, 627, 630, 646, 664, 696, 712, 713, 715, 804, 807], "ζ = 1/2*": [58, 86, 101, 158, 159, 173, 180, 190, 197, 209, 220, 233, 250, 276, 279, 294, 307, 353, 360, 387, 547, 575, 578, 586, 608, 615, 622, 632, 651, 654, 687, 708, 713, 767, 773, 810], "ζ = 1": [109, 109, 138, 139, 139, 147, 185, 194, 201, 204, 235, 235, 256, 266, 272, 279, 344, 352, 364, 365, 544, 545, 571, 571, 616, 619, 629, 631, 656, 656, 707, 709, 713, 715, 806, 808]}, "(ζ, ζ, 0)": {"ζ = 0": [-104, 0, 0, 0, 153, 157, 190, 198, 216, 220, 222, 232, 234, 268, 285, 325, 338, 339, 359, 372, 550, 552, 577, 578, 594, 620, 627, 630, 646, 664, 696, 712, 713, 715, 804, 807], "ζ = 1/4*": [-39, 63, 96, 111, 164, 171, 179, 200, 204, 210, 221, 232, 243, 272, 295, 305, 311, 338, 370, 379, 554, 568, 577, 596, 600, 616, 620, 636, 647, 663, 686, 703, 727, 737, 792, 802], "ζ = 1/2": [122, 129, 132, 133, 177, 178, 179, 183, 192, 194, 228, 232, 254, 258, 279, 288, 320, 327, 381, 383, 572, 575, 596, 597, 603, 605, 643, 644, 657, 658, 667, 669, 760, 760, 779, 782]}, "(0, 0, ζ)": {"ζ = 0": [-104, 0, 0, 0, 153, 157, 190, 198, 216, 220, 222, 232, 234, 268, 285, 325, 338, 339, 359, 372, 550, 552, 577, 578, 594, 620, 627, 630, 646, 664, 696, 712, 713, 715, 804, 807], "ζ = 1/2*": [110, 110, 112, 163, 163, 166, 180, 193, 200, 206, 212, 221, 223, 280, 288, 314, 319, 337, 342, 347, 538, 540, 573, 575, 620, 625, 636, 637, 658, 672, 700, 703, 704, 722, 799, 801], "ζ = 1": [109, 109, 138, 139, 139, 147, 185, 194, 201, 204, 235, 235, 256, 266, 272, 279, 344, 352, 364, 365, 544, 545, 571, 571, 616, 619, 629, 631, 656, 656, 707, 709, 713, 715, 806, 808]}}, "density_of_states": {"bin_width_cm-1": 50, "percent_of_modes": [0, 2, 7, 14, 12, 7, 8, 5, 0, 0, 2, 9, 11, 8, 7, 5, 2], "percent_imaginary": 0.3}, "mean_frequency_cm-1": null, "zero_point_energy_meV_per_atom": null, "vibrational_entropy_J_per_K_mol_atoms": null, "isochoric_heat_capacity_J_per_K_mol_atoms": null}, "structure": {"cell": {"a": 6.326, "c": 6.041}, "sites": [["Mn", "4a", 0, 0, 0], ["Pt", "4a", 0, 0, 0.4972], ["O", "8b", 0, 0.1896, 0.7584], ["O", "8b", 0, 0.1958, 0.2369]], "relaxed_in": "r²SCAN+U (U = 1.7 eV on Mn)", "starting_structure": "a calculated one from the Alexandria database"}, "ground_state": {"method": "r²SCAN+U", "program": "our DFT code", "energy_above_hull_meV_per_atom": 20, "magnetic_order": "antiferromagnetic"}, "notes_on_the_results": {"notes": ["With so small a gap the electrons are smeared by 0.15 eV, as a metal's are, which can put some of them across it.", "The band gap in r²SCAN+U is too small for Born charges, so the LO–TO splitting is left out near Γ, and the top of each band of modes may be too low. So may the highest frequency, and any gap between the bands may be too wide or not be real.", "There are imaginary modes at 1 of the 6 wavevectors that were calculated. The lowest calculated mode is 104i cm⁻¹ at Γ. It has 100% of its kinetic energy on O, and moves the atoms mostly perpendicular to c. O moves furthest. So the crystal would distort at 0 K, unless zero-point motion prevents it. Heat can make such a structure stable, which harmonic phonons can't show.", "The sums over the modes don't count as values, since they need every mode to be real. With every imaginary mode, which is 0.3% of all, taken as a real one of the same size, the sums over the zone give a mean frequency of 418 cm⁻¹, a zero-point energy of 77.7 meV per atom, and at 298 K an entropy of 16.6 and a heat capacity of 17.6 J/(K·mol of atoms). The lowest gap in the spectrum runs from 389 to 530 cm⁻¹.", "The forces are those of its calculated antiferromagnetic order at 0 K."]}, "run_times": {"this_property": ["Our DFT code, r²SCAN+U single point, 183 runs (spin-polarised): from 29 s (24 atoms, 256 k-points) to 4.1 min (48 atoms, 128 k-points) on 16 vCPUs, summing to 4.3 h.", "phonopy, phonon spectrum and thermal properties from given force constants (12 atoms): 2 s on 4 vCPUs (AMD EPYC).", "phonopy, phonon density of states from given force constants (12 atoms): 2 s on 4 vCPUs (AMD EPYC).", "phonopy, phonon dispersion from given force constants (12 atoms): 1 s on 4 vCPUs (AMD EPYC).", "Together these used 69 vCPU-hours."]}}